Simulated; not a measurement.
{"formula": "CrS", "space_group": "Pbcm", "property": "relaxed structure and ground state", "method": {"name": "optB86b-vdW", "program": "VASP 6.6.1", "in_general": "The crystal is relaxed with density functional theory in VASP, a plane-wave PAW code, using optB86b-vdW, a nonlocal van der Waals functional, with spin. DFT starts from a learned potential's guess (PET-MAD or PET-OMat) where that lies near the starting structure, and from the starting structure too where the guess goes far. A few collinear magnetic orders are tried wherever a moment survives, and the relaxation keeps the starting symmetry unless such an order lowers it. All this is at 0 K, for perfectly ordered crystals, without zero-point energy, spin–orbit coupling or a Hubbard U. VASP gives the energies, forces and stresses, and our own optimiser moves the atoms and the cell, with the stress corrected for the finite cutoff.", "caveats": ["This functional's exchange is a GGA's, which makes a magnetic insulator's gap far too narrow, or closes it. In our test rev-vdW-DF2 gave NiCl₂ 1.0 eV, where HSE06 gave 4.2.", "The ground state's runs didn't search the filling of the open d or f shell, so a state of lower energy, perhaps with a gap, may have been missed."]}, "notes": ["The crystal began in space group C2/c with 4 atoms in the primitive cell, and lost some of that symmetry.", "This functional's exchange is a GGA's, which makes a magnetic insulator's gap far too narrow, or closes it. In our test rev-vdW-DF2 gave NiCl₂ 1.0 eV, where HSE06 gave 4.2."], "values": {"volume_Å3_per_atom": 14.79, "density_g_per_cm3": 4.72, "formation_energy_eV_per_atom": -0.574, "band_gap_eV": 0.0, "magnetic_order": "antiferromagnetic", "net_spin_moment_μB_per_formula_unit": 0.0, "largest_atomic_spin_moment_μB": 2.85}, "structure": {"cell": {"a": 3.401, "b": 5.914, "c": 5.881}, "sites": [["Cr", "4c", 0.2189, 0.25, 0], ["S", "4d", 0.2648, 0.5815, 0.25]], "relaxed_in": "optB86b-vdW", "starting_structure": "a measured one from the Crystallography Open Database", "before_relaxation": {"space_group": "C2/c", "cell": {"a": 3.826, "b": 5.913, "c": 6.089, "beta": 101.6}, "sites": [["Cr", "4a", 0, 0, 0], ["S", "4e", 0, 0.32, 0.25]]}}, "measured": ["The calculation began from the structure of COD 9007443 (Jellinek, Acta Crystallographica, 1957, doi:10.1107/S0365110X57002200)."], "notes_on_the_results": {"notes": ["Relaxed CrS: space group Pbcm, 8 atoms in the primitive cell, 14.79 Å³ per atom, 4.72 g/cm³", "Neighbours: Cr has 6 S (2 at 2.42, 2 at 2.46 and 2 at 2.50 Å) and 2 Cr at 2.94 Å [CrS₆ octahedron, angles 85 to 94°]. S has 6 Cr (2 at 2.42, 2 at 2.46 and 2 at 2.50 Å).", "DFT ends in this structure both from the starting structure and from a learned potential's guess.", "Formation energy: −0.574 eV per atom, from antiferromagnetic bcc Cr (space group Im-3m) and orthorhombic S₈ (space group Fddd).", "Magnetism: antiferromagnetic, with no net moment. Spins are opposed in all of the Cr–Cr pairs at 2.94 Å and in all at 3.31 Å. The spins form (102) layers 1.0 to 1.2 Å apart, two up and two down. The moments within atomic spheres, whose radii are about 0.4 of each atom's shortest bond and so grow with it, are Cr ±2.85 μB.", "This is the lowest state found from 23 collinear starts. On one structure close to the final one, rougher runs with fewer k-points give the states these energies in meV per Cr, by the share of Cr–Cr pairs that are opposed: this order (all at 2.94 Å, 2/3 at 3.41 Å, 1/3 at 4.50 Å, none at 5.88 Å and 1/3 at 5.90 Å), −87; all at 2.94 Å, 2/3 at 3.41 Å, 1/3 at 4.50 Å, none at 5.88 Å and 2/3 at 5.90 Å, −81; all at 2.94 Å, none at 3.41 Å, all at 4.50 Å, none at 5.88 Å and none at 5.90 Å, −70; half at 2.94 Å, 2/3 at 3.41 Å, half at 4.50 Å, all at 5.88 Å and 2/3 at 5.90 Å, −67; parallel, 0. With each relaxed and with the full k-points, this state lies 88 meV per Cr below parallel spins. The list leaves out further states, from −60 up.", "Band gap (optB86b-vdW): none, so it is a metal. The density of states at the Fermi level, averaged over about 0.1 eV, is 0.67 per eV per atom."]}, "run_times": {"this_calculation": ["VASP, optB86b-vdW single point, 29 runs (light settings): from 25 s (4 atoms, 63 k-points, spin-polarised) to 2.8 min (8 atoms, 192 k-points, spin-polarised) on 16 vCPUs, summing to 33 min.", "VASP, optB86b-vdW single point, 8 runs (16 atoms, spin-polarised, light settings): from 1.9 min (108 k-points) to 5.5 min (192 k-points) on 32 vCPUs, summing to 29 min.", "The learned potential PET-OMat, finite-difference Hessian to precondition DFT's relaxation, 23 runs: from 5 s (4 atoms) to 10 s (8 atoms) on 4 vCPUs (AMD EPYC), summing to 2.9 min.", "VASP, optB86b-vdW relaxation, 20 runs (spin-polarised): from 2.5 min (4 atoms, 128 k-points, 4 steps) to 18 min (8 atoms, 144 k-points, 11 steps) on 16 vCPUs, summing to 2.5 h.", "VASP, optB86b-vdW relaxation, 3 runs (16 atoms, spin-polarised): from 20 min (90 k-points, 5 steps) to 3.0 h (512 k-points, 3 steps) on 32 vCPUs (AMD EPYC), summing to 3.9 h.", "VASP, optB86b-vdW single point with band energies (16 atoms, 512 k-points, bands at 180 k-points, spin-polarised): 25 min on 32 vCPUs (AMD EPYC).", "Together these used 203 vCPU-hours."]}}